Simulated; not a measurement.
{"formula": "LiYNpS4", "space_group": "Imma", "property": "refractive index and optical absorption", "method": {"name": "r²SCAN+rVV10 by independent particles, moved to HSE06's gap, without excitons, local fields, phonons or spin–orbit coupling", "program": "dft", "known_error": "We have no test on magnets, and in our tests on 54 other crystals with direct gaps over 1.2 eV, it missed the refractive index measured below the gap by 3% on average."}, "notes": ["Spin–orbit coupling, which is left out, splits a partly filled f shell, and may change the gap and this spectrum markedly.", "The onsets share the error of HSE06's gap. We have no test on such magnets, and in our tests on four magnetic dioxides of actinides HSE06 missed the measured gap by 0.3 eV on average.", "The remaining notes are on the crystal's structure and ground state.", "A partly filled 5f shell has several states in r²SCAN, and a calculation can end in one that is up to 0.1 eV per atom above the lowest, with another gap and another ranking of the magnetic orders.", "The ground state's moments on neptunium are the spins alone, without the orbital moments that spin–orbit coupling brings. The real moments on neptunium, and their order, may be quite different, or they may vanish.", "r²SCAN puts the filled 5f levels of neptunium too high and the empty ones too low, so the real gap may be much wider than r²SCAN's.", "With spin–orbit coupling a gap in r²SCAN+rVV10 is usually too narrow, so it needn't be nearer the real one than the gap without.", "r²SCAN+rVV10 can choose the wrong magnetic order, or give one to a crystal that really has none."], "caution": "Some of these results are doubtful; see the notes after them.", "structure": {"cell": {"a": 7.825, "b": 8.01, "c": 11.103}, "sites": [["Li", "4e", 0, 0.25, 0.6337], ["Y", "4c", 0.25, 0.25, 0.25], ["Np", "4a", 0, 0, 0], ["S", "8h", 0, 0.013, 0.2411], ["S", "8i", 0.2342, 0.25, 0.0036]], "relaxed_in": "r²SCAN+rVV10", "starting_structure": "a calculated one from the Alexandria database"}, "values": {"refractive_index_at_long_wavelengths": 2.24, "electronic_permittivity": 5.01, "refractive_index_at_589_nm": 2.35, "refractive_index_at_589_nm_by_polarisation": {"along a": 2.28, "along b": 2.41, "along c": 2.36}, "birefringence_at_long_wavelengths": 0.095, "birefringence_at_589_nm": 0.131, "abbe_number": null, "onset_of_direct_absorption_at_1_per_μm_eV": 2.92, "onset_above_band_gap_eV": 0.32, "onset_of_direct_absorption_at_10_per_μm_eV": 3.84, "direct_absorption_at_589_nm_per_μm": 0, "efficiency_of_an_ideal_solar_cell_0.5_μm_thick_by_direct_absorption_percent": 6.0}, "ground_state": {"method": "r²SCAN+rVV10", "program": "dft", "energy_above_hull_meV_per_atom": 47, "magnetic_order": "antiferromagnetic"}, "notes_on_the_results": {"notes": ["Every transition is moved up by 1.49 eV, which makes the least direct gap 2.73 eV, as in HSE06. The band gap in HSE06 is 2.60 eV, and without phonons nothing is absorbed between the two.", "The transition across r²SCAN+rVV10's least direct gap is forbidden or nearly so: its Kane energy 2|p|²/m is under 0.01 eV. The first transition at that point whose mean Kane energy is 1 eV or more lies 2.19 eV higher.", "Some polarisation reaches 1 per μm at 2.80 eV, and at 3.13 eV all of them do, a spread of 0.33 eV. By axis, it is first reached at 3.00 eV along a, 2.80 eV along b and 2.95 eV along c.", "Up to 10 eV, the mean ε₂, smoothed by 0.1 eV, has peaks of 5.6 at 6.0 eV and 8.6 at 8.9 eV.", "The mean index rises by 0.1094 from 656 to 486 nm, for an Abbe number of 12.4, which doesn't count, since the crystal absorbs at or near those wavelengths.", "Sunlight (AM1.5G) offers 5.1 mA/cm² above the band gap of 2.60 eV, of which a film 500 nm thick on a mirror, with no reflection at its front, absorbs 2.8 by direct transitions. With only the radiative loss of a perfect absorber with that gap, a film's efficiency would be 6.0%. That is as uncertain as the absorption near the edge.", "The shift exceeds the gap that it corrects, so the strength of the absorption near the edge is uncertain. Where that absorption is strong, the index is uncertain too, even at long wavelengths. In a magnet one shift for all transitions is crude, and those within an ion's own shell, which colour many such crystals, are missing. With Np, spin–orbit coupling could lower the edge by anything from almost nothing to about 1.2 eV, and no value from this spectrum is corrected for that. If p, d or f levels of Np form a band edge, spin–orbit coupling mixes them, which can brighten a weak or forbidden transition, though not one that parity forbids, and can shrink the spread between polarisations. r²SCAN+rVV10 misplaces the f levels of Np, so the transitions from or to them are unreliable.", "The order of its spins splits polarisations that the given structure makes alike, so the spread of the onsets is unsure, and the birefringence may owe something to that order."]}, "run_times": {"this_property": ["HSE06 single point with band energies, 3 runs (28 atoms, 15 k-points, spin-polarised): from 9.5 min to 17 min (both of those: bands at 5 k-points) on 32 vCPUs (Intel Xeon), summing to 37 min.", "PBEsol+U single point, with its SCF unconverged (28 atoms, 4 k-points, spin-polarised): 2.0 min on 4 vCPUs (Intel Xeon).", "PBEsol+U single point, 2 runs (28 atoms, 4 k-points, spin-polarised): 19 s to 2.4 min each on 4 vCPUs (Intel Xeon).", "PBEsol+U search for the lowest filling of the orbitals (28 atoms, 4 k-points, spin-polarised, light settings): 4.9 min on 4 vCPUs (Intel Xeon).", "r²SCAN+rVV10 single point with independent-particle optics, 2 runs (28 atoms, 64 k-points, spin-polarised): 9.3 min (1 k-point for the optics, 110 empty bands) and 23 min (195 empty bands, k·p interpolation between the k-points) on 16 vCPUs.", "Together these used 29 vCPU-hours."]}}